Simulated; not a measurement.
{"formula": "Tl2ZnPdF6", "space_group": "P4/mmm", "property": "Bader charges", "method": {"name": "r²SCAN, with Bader's analysis of the density", "program": "our DFT code", "known_error": "In our tests on over 100 crystals, our DFT code's and VASP's mean charges of an element differed by 0.01 e in the median, and by about 0.3 e at most, in perchlorates, where our DFT code's match a calculation with all the electrons."}, "notes": ["Sites are numbered by element in the order of the structure's list, and are given only where an element's atoms differ by 0.05 e or more.", "A Bader charge is not an oxidation state: in a salt it's usually smaller, and in an alloy it also counts how the atoms share the space.", "Our own script averages the atoms' charges, and gives any maximum of the density on a bond between two like atoms of a non-metal or metalloid to those atoms.", "The values leave out spin–orbit coupling.", "The remaining notes are on the crystal's structure and ground state.", "r²SCAN can choose the wrong magnetic order, or give one to a crystal that really has none."], "caution": "The crystal's structure or ground state is in some doubt; see the notes after the results.", "values": {"mean_charges_e": {"Tl": 0.89, "Zn": 1.51, "Pd": 1.29, "F": -0.77}, "charges_of_unlike_sites_e": {"F1": -0.72, "F2": -0.8, "F3": -0.77}, "mean_basin_volumes_Å3": {"Tl": 25.4, "Zn": 8.7, "Pd": 13.7, "F": 12.8}}, "structure": {"cell": {"a": 4.236, "c": 8.36}, "sites": [["Tl", "2g", 0, 0, 0.2445], ["Zn", "1c", 0.5, 0.5, 0], ["Pd", "1d", 0.5, 0.5, 0.5], ["F", "2e", 0, 0.5, 0.5], ["F", "2f", 0, 0.5, 0], ["F", "2h", 0.5, 0.5, 0.2362]], "relaxed_in": "r²SCAN", "starting_structure": "a calculated one, made by putting other elements into a structure from the Materials Project or the Crystallography Open Database and relaxing it with the learned potential PET-OMat"}, "ground_state": {"method": "r²SCAN", "program": "our DFT code", "energy_above_hull_meV_per_atom": 8, "magnetic_order": "antiferromagnetic"}, "notes_on_the_results": {"notes": ["The remaining notes are on the crystal's structure and ground state.", "Without a U, the gap in r²SCAN of a compound with moments on an open d shell can be several times too narrow."]}, "run_times": {"this_property": ["Our DFT code, r²SCAN single point with Bader charges (20 atoms, 150 k-points, spin-polarised): 25 s on 16 vCPUs (Intel Xeon)."]}}